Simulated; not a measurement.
{"formula": "Ti3Pd4Sn2", "space_group": "P-3m1", "property": "Bader charges", "method": {"name": "r²SCAN, with Bader's analysis of the density", "program": "our DFT code", "known_error": "In our tests on over 100 crystals, our DFT code's and VASP's mean charges of an element differed by 0.01 e in the median, and by about 0.3 e at most, in perchlorates, where our DFT code's match a calculation with all the electrons."}, "notes": ["Sites are numbered by element in the order of the structure's list, and are given only where an element's atoms differ by 0.05 e or more.", "A Bader charge is not an oxidation state: in a salt it's usually smaller, and in an alloy it also counts how the atoms share the space.", "Our own script averages the atoms' charges, and gives any maximum of the density on a bond between two like atoms of a non-metal or metalloid to those atoms.", "Electrons between the atoms, as in an electride, count as an atom's unless the density has a maximum there.", "The values leave out spin–orbit coupling.", "The remaining notes are on the crystal's structure and ground state.", "r²SCAN can give a metal moments that are too large, or that the real one lacks, and can choose the wrong order."], "caution": "The crystal's structure or ground state is in some doubt; see the notes after the results.", "values": {"mean_charges_e": {"Ti": 1.26, "Pd": -0.96, "Sn": 0.03}, "charges_of_unlike_sites_e": {"Ti1": 1.51, "Ti2": 1.13, "Pd1": -1.05, "Pd2": -0.86}, "mean_basin_volumes_Å3": {"Ti": 11.3, "Pd": 19.3, "Sn": 19.2}}, "structure": {"cell": {"a": 4.513, "c": 8.472}, "sites": [["Ti", "1a", 0, 0, 0], ["Ti", "2d", "1/3", "2/3", 0.4329], ["Pd", "2c", 0, 0, 0.3355], ["Pd", "2d", "1/3", "2/3", 0.0923], ["Sn", "2d", "1/3", "2/3", 0.7723]], "relaxed_in": "r²SCAN", "starting_structure": "a calculated one from the Alexandria database"}, "ground_state": {"method": "r²SCAN", "program": "our DFT code", "energy_above_hull_meV_per_atom": 51, "magnetic_order": "ferromagnetic", "kind_of_order_is_decided_in_this_method": false}, "notes_on_the_results": {"notes": ["The remaining notes are on the crystal's structure and ground state.", "The magnetic order is undecided, since the lowest states are too close to rank with confidence."]}, "run_times": {"this_property": ["Our DFT code, r²SCAN single point with Bader charges (9 atoms, 864 k-points, spin-polarised): 38 s on 16 vCPUs (AMD EPYC)."]}}